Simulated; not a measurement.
{"formula": "BaRuO4", "space_group": "P2_1/c", "property": "effective masses", "method": {"name": "r²SCAN without spin–orbit coupling or phonons, as the bare bands' conductivity masses, averaged over each edge's carriers at 300 K", "program": "The DFT code and BoltzTraP2 26.3.1"}, "notes": ["A carrier's mass is the harmonic mean over directions.", "The distance to the next band is the least at one k-point, among the states within 0.1 eV of the edge.", "The moments are held in their order, which a real crystal may have lost at 300 K. Another order, even of nearly the same energy, can halve or double a heavy mass.", "Values are capped at 50 mₑ. A heavier mass is only rough, and the interpolation's noise can make it far too light.", "The remaining notes are on the crystal's structure and ground state.", "r²SCAN can choose the wrong magnetic order, or give one to a crystal that really has none."], "caution": "Some of these results are doubtful; see the notes after them.", "values": {"electron_mass_mₑ": 18, "electron_masses_by_direction_mₑ": {"along b": 14, "at 11° from c": 18, "at 11° from the normal to the bc plane": 26}, "electron_density_of_states_mass_mₑ": 13, "effective_density_of_conduction_states_at_300_K_per_cm3": 1.2e+21, "distance_to_the_next_conduction_band_of_its_spin_eV": 0.0, "hole_mass_mₑ": 23, "hole_masses_by_direction_mₑ": {"along c": 11, "along b": 30, "normal to the bc plane": "over 50"}, "hole_density_of_states_mass_mₑ": 15, "effective_density_of_valence_states_at_300_K_per_cm3": 1.5e+21, "distance_to_the_next_valence_band_of_its_spin_eV": 0.0}, "structure": {"cell": {"a": 7.259, "b": 7.826, "c": 9.076, "beta": 126.64}, "sites": [["Ba", "4e", 0.1707, 0.1571, 0.2771], ["Ru", "4e", 0.3102, 0.6699, 0.1965], ["O", "4e", 0.1077, 0.6602, 0.6123], ["O", "4e", 0.1973, 0.5028, 0.2508], ["O", "4e", 0.3224, 0.621, 0.0111], ["O", "4e", 0.4038, 0.2263, 0.1272]], "relaxed_in": "r²SCAN", "starting_structure": "a calculated one from the Alexandria database"}, "ground_state": {"method": "r²SCAN", "program": "dft", "energy_above_hull_meV_per_atom": 2, "magnetic_order": "antiferromagnetic"}, "notes_on_the_results": {"notes": ["Holes: 10.9 mₑ along c, 30.3 along b and 270 normal to the bc plane, with a harmonic mean of 23.3. Their density-of-states mass, with all bands and valleys, is 15.2 mₑ. At the edge's own wavevector, the next band of its spin lies 0.08 eV lower. Among the states within 0.1 eV of the edge, that vertical distance falls to zero.", "The gap of these bands, 1.19 eV, is well under HSE06's, 2.50, so their edges may be other states than the real ones, or have other shapes.", "The magnetic cell is twice as large as the crystal's primitive cell. That folds the bands, so the next band can be the same one, brought from another wavevector.", "The remaining notes are on the crystal's structure and ground state.", "Without a U, the gap in r²SCAN of a compound with moments on an open d shell can be several times too narrow.", "The ground state leaves out spin–orbit coupling, which is strong on Ru, and can change or remove the moments, and with them the order and any gap."], "on_the_method": {"known_error": "We have no test on magnets or on bands as narrow as its electrons' and holes', whose masses depend strongly on the functional, and whose real carriers often hop as small polarons."}}, "run_times": {"this_property": ["r²SCAN single point with band energies, 6 runs (48 atoms, 48 k-points, spin-polarised): from 39 s (bands at 1 k-point) to 8.4 min (bands at 320 k-points) on 16 vCPUs (AMD EPYC), summing to 22 min.", "BoltzTraP2, band interpolation and Boltzmann transport (48 atoms, 32 bands, 148 irreducible k-points): 7 s on 4 vCPUs (AMD EPYC).", "Together these used 5.8 vCPU-hours."]}}